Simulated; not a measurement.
{"formula": "Cu9Ag", "space_group": "Pmmm", "property": "plasma frequency and Fermi velocity", "method": {"name": "r²SCAN", "program": "The DFT code and BoltzTraP2 26.3.1", "known_error": "In our tests on 28 metals, its plasma frequencies missed the measured ones by 13% in the median and were mostly too high, most of all in the magnets Fe and FeSn, at 1.7 and 2.6 times the measured."}, "notes": ["BoltzTraP2 interpolated the bands from 14146 irreducible k-points. The sums over the Fermi surface are at 300 K, without spin–orbit coupling. The plasma frequency is Drude's, unscreened. All electrons are taken to have one mean free path λ, which isn't calculated. Correlations that make electrons heavier are left out."], "structure": {"cell": {"a": 2.611, "b": 3.498, "c": 13.209}, "sites": [["Cu", "1a", 0, 0, 0], ["Cu", "2q", 0, 0, 0.1916], ["Cu", "2q", 0, 0, 0.3819], ["Cu", "2t", 0.5, 0.5, 0.0959], ["Cu", "2t", 0.5, 0.5, 0.2883], ["Ag", "1h", 0.5, 0.5, 0.5]], "relaxed_in": "r²SCAN", "starting_structure": "a calculated one from the Open Quantum Materials Database"}, "values": {"plasma_frequency_eV": 8.46, "rms_fermi_velocity_1e5_m_per_s": 10.9, "resistivity_times_mean_free_path_1e-16_ohm_m2": 7.64, "lowest_plasma_frequency_eV": 8.26, "highest_plasma_frequency_eV": 8.77, "resistivity_times_mean_free_path_along_best_axis_1e-16_ohm_m2": 7.18, "resistivity_times_mean_free_path_along_worst_axis_1e-16_ohm_m2": 8.23}, "ground_state": {"method": "r²SCAN", "program": "dft", "energy_above_hull_meV_per_atom": 42, "magnetic_order": "none"}, "notes_on_the_results": {"notes": ["The plasma frequency is 8.77 eV along b, 8.34 along a and 8.26 along c, with a root mean square of 8.46. On their own k-mesh, these sums have 0.28 states per eV and atom at the Fermi level.", "The resistivity times λ is 7.18 × 10⁻¹⁶ Ω m² along b, 7.56 along a and 8.23 along c, with a harmonic mean of 7.64."]}, "run_times": {"this_property": ["r²SCAN single point with band energies (10 atoms, 352 k-points, bands at 120 k-points): 58 s on 4 vCPUs (Intel Xeon).", "r²SCAN single point with band energies, 36 runs (10 atoms, 352 k-points): from 8 s (bands at 318 k-points) to 38 s (bands at 746 k-points) on 16 vCPUs, summing to 12 min.", "BoltzTraP2, band interpolation and Boltzmann transport, 4 runs (10 atoms, 10 bands): from 15 s (741 irreducible k-points) to 36 s (1,944 irreducible k-points) on 4 vCPUs (AMD EPYC), summing to 98 s.", "BoltzTraP2, band interpolation and Boltzmann transport, 2 runs (10 atoms, 10 bands): 97 s (5,225 irreducible k-points) and 14 min (14,146 irreducible k-points) on 32 vCPUs.", "Together these used 12 vCPU-hours."]}}